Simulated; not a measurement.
{"formula": "CdZnS2", "space_group": "I-42d", "property": "large polarons", "method": {"name": "r²SCAN, by Fröhlich's model and Feynman's solution of it, from the band masses, the Born charges and the vibrations at Γ", "program": "dft", "known_error": "In our tests on six simple semiconductors and halides, the electrons' coupling lay within 20% of the value that follows from measurements in five (listed by Devreese, arXiv:cond-mat/0004497) and was half of it in CuCl (whose measured phonon we took from memory), and holes, edges of d or f bands and compounds of Pb, Bi or Po weren't tested."}, "notes": ["Masses are in electron masses, at the polar phonons' energy from each band edge, and α is the Fröhlich coupling. The model leaves out short-range forces, which can trap a carrier whatever its α.", "The remaining notes are on the crystal's structure and ground state.", "The gap in r²SCAN is typically 20 to 30% too narrow, by our tests."], "values": {"electron_frohlich_coupling": 0.559, "electron_polaron_binding_meV": 22, "electron_polaron_mass_m_e": 0.2, "hole_frohlich_coupling": 1.22, "hole_polaron_binding_meV": 48, "hole_polaron_mass_m_e": 1.1, "mean_longitudinal_polar_phonon_meV": 38}, "structure": {"cell": {"a": 5.661, "c": 11.116}, "sites": [["Cd", "4a", 0, 0, 0], ["Zn", "4b", 0, 0, 0.5], ["S", "8d", 0.2803, 0.25, 0.125]], "relaxed_in": "r²SCAN", "starting_structure": "a calculated one from the Alexandria database"}, "ground_state": {"method": "r²SCAN", "program": "dft", "energy_above_hull_meV_per_atom": 8, "magnetic_order": "none"}, "notes_on_the_results": {"notes": ["ε∞ is 5.49 and ε₀ is 8.97, and 1/ε∞ − 1/ε₀, as a mean over directions, is 0.0706. The longitudinal polar modes that screen most lie at about 39 meV.", "Electrons, at Γ: the conductivity mass is 0.18, and α uses ⟨√m⟩² = 0.18. Summed over the polar modes, α is 0.56, and with a mean phonon of 38 meV the length √(ħ/2mω) is 23.8 Å. The polaron is bound by 21.6 meV, and its mass is 0.20.", "Holes, at Γ: the conductivity mass is 0.84, and α uses ⟨√m⟩² = 0.84, over 3 bands. Summed over the polar modes, α is 1.22, and with a mean phonon of 38 meV the length √(ħ/2mω) is 10.9 Å. The polaron is bound by 47.6 meV, and its mass is 1.1. By direction and band, the masses run from about 0.16 to 2.3 or more, so one mass stands for them only roughly. The band is no ellipsoid, and by a rough estimate its warping could change the polaron's mass by a tenth to a fifth.", "Each band within 0.12 eV of an edge is calculated out to 0.4 Å⁻¹ from it, and interpolated smoothly between the calculated directions. The conductivity mass is from the carriers' mean squared speed in those bands, by Boltzmann's weights. Their kT is set to two fifths of the phonons' energy, so that a parabolic band's current would be carried at that energy.", "For the coupling and the range of masses, a band is taken as a parabola in each direction, which understates α and the polaron's mass where it flattens further out. Where it doesn't reach the phonons' energy, the parabola is fitted where it comes nearest to that, and is rough. In the coupling, a split-off band counts by its Boltzmann factor at 300 K, or is left out if it's over 0.04 eV away and flat in some direction. A polaron's mass is the conductivity mass times the factor that Feynman's whole solution gives for the ellipsoid that best fits its band."]}, "run_times": {"this_property": ["r²SCAN DFPT Γ-point phonons, permittivity and Born charges with their ground state (8 atoms, 75 k-points, further k-points of its own for the field's response): 26 s on 16 vCPUs (AMD EPYC).", "r²SCAN single point with band energies (8 atoms, 75 k-points, bands at 49 k-points): 11 s on 4 vCPUs (AMD EPYC).", "Together these used 7.7 vCPU-minutes."]}}